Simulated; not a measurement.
{"formula": "MgRh4Sn6", "space_group": "I-42m", "property": "electric field gradients and quadrupole couplings", "method": {"name": "r²SCAN", "program": "dft", "known_error": "In our tests on 74 crystals, 83 quadrupole couplings of various elements lay typically 10% from the measured ones, and within 25% four times in five, though small ones can be far off."}, "notes": ["The gradients are for atoms at rest. Vzz is the tensor's principal value of largest size. A coupling is the size of eQVzz/h, for the isotope's tabulated quadrupole moment Q (Stone, IAEA, INDC(NDS)-0833, 2021). A site's number counts its element's sites in the structure's order.", "Spin–orbit coupling is left out, which can move the gradients at and beside Sn. In our tests it moved some heavy elements' by next to nothing, and Bi's in Bi₂Se₃ by over half."], "caution": "Some of these results are doubtful; see the notes after them.", "values": {"sites": {"Mg": {"Vzz_1e21_V_per_m2": 1.38, "asymmetry": 0.0, "Vzz_axis": "along c", "isotope": "25Mg", "quadrupole_coupling_size_MHz": 6.64, "highest_NQR_line_MHz": 1.99}, "Rh": {"Vzz_1e21_V_per_m2": -3.68, "asymmetry": 0.56}, "Sn1": {"Vzz_1e21_V_per_m2": 28.0, "asymmetry": 0.76}, "Sn2": {"Vzz_1e21_V_per_m2": -24.7, "asymmetry": 0.13}}}, "structure": {"cell": {"a": 6.861, "c": 9.717}, "sites": [["Mg", "2a", 0, 0, 0], ["Rh", "8i", 0.1866, 0.1866, 0.4238], ["Sn", "4c", 0, 0.5, 0], ["Sn", "8i", 0.1613, 0.1613, 0.7065]], "relaxed_in": "r²SCAN", "starting_structure": "a calculated one from the Alexandria database"}, "ground_state": {"method": "r²SCAN", "program": "dft", "energy_above_hull_meV_per_atom": 9, "magnetic_order": "none"}, "notes_on_the_results": {"notes": ["At Rh, Sn1 and Sn2, a coarser mesh of k-points may change the gradient by up to a quarter, or by 0.04 × 10²¹ V/m² where it is small."]}, "run_times": {"this_property": ["r²SCAN single point with electric field gradients (11 atoms, 800 k-points): 15 s on 16 vCPUs (AMD EPYC).", "r²SCAN single point with electric field gradients (11 atoms, 7×7×7 k-mesh): 33 s on 4 vCPUs (AMD EPYC).", "Together these used 6.2 vCPU-minutes."]}}